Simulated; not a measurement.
{"title": "Mg dissolved in CoSi₂", "series": ["Guests in CoSi₂, between the sites", "Guests in CoSi₂, on the Co site", "Guests in CoSi₂, on the Si site", "Mg in silicides, between the sites", "Mg in silicides, on a metal's site", "Mg in silicides, on a non-metal's site"], "method": "Plane-wave PAW DFT in our DFT code, in a neutral periodic cell of the ideal crystal, of fixed size, at 0 K, with no zero-point energy or spin–orbit coupling. The learned potential PET-OMat-S 1.0 proposed starting structures, and gives none of the values. r²SCAN relaxed them with quicker settings: a 2×2×2 k-mesh, a smearing of 0.2 eV, coarser grids, larger cores for a host's late metals, and plane waves that fade out around 390 eV. r²SCAN's energies are single points at those structures, on a 5×5×5 mesh (interpolated from a coarser one) with that cutoff at 510 eV and a search for lower electronic and magnetic states, and are extrapolated from a smearing of 0.1 eV to none. PBEsol, RPBE and optB86b-vdW gave single points on the coarse mesh, with spin only where r²SCAN has moments and with those structures stretched to each one's own lattice, and take r²SCAN's correction for the mesh.", "definitions": "A solution energy is that of putting one guest atom in the crystal, and is positive where that costs energy. The guest comes from hexagonal close-packed Mg. A removed host atom goes to a reservoir at either of two limits. Each is where the host meets that pure element (hexagonal close-packed Co; diamond-cubic Si) or, if that comes first, where the other element's vacancies cost nothing. Each method has its own limits, which are named as in r²SCAN. These are outer bounds, which ignore antisites, the host's other compounds and any that the guest would form. A relaxation volume is by how much the defect would swell a free crystal, from the cell's pressure. The strain energy is roughly what that swelling would take off the solution energy, and hasn't been taken off. A route's highest saddle includes the making of any vacancy, and so is its activation energy in equilibrium, along its easiest direction. Routes and sites that aren't listed aren't compared, and may be lower.", "known_errors": "These solution energies haven't been checked against measurements. Interstitials' barriers in compounds haven't been checked against measurements. In compounds, activation energies were on average 51% off the measured ones, and 9 of 10 were too high. That misses our mark for the values. In tests, a final mesh 1.6 times as dense moved 9 solution energies by 0.03 eV on average (0.9% of their size, and 0.06 eV at most). Cells of twice the size moved 15 solution energies by 0.05 eV on average (1.4% of their size, and 0.19 eV at most). VASP in our DFT code's place moved 9 solution energies by 0.01 eV on average (0.3% of their size, and 0.03 eV at most).", "doubts": ["Some of these results are doubtful; see the notes after them."], "host": {"name": "CoSi₂", "structure": "fluorite", "space_group": "Fm-3m (225)", "r²SCAN lattice constants, Å": [5.316, 5.316, 5.316], "r²SCAN bulk modulus, GPa": 197, "supercell": "192 sites, at least 15.04 Å from their images", "formation energy, eV per atom": {"r²SCAN": -0.41, "PBEsol": -0.58, "RPBE": -0.41, "optB86b-vdW": -0.45}, "r²SCAN mean Bader charges, e": {"Co": -1.16, "Si": 0.58}, "r²SCAN chemical potentials, in eV from the pure elements'": {"Co-rich": {"Co": 0.0, "Si": -0.62}, "Si-rich": {"Co": -1.23, "Si": 0.0}}}, "sites": {"on the Co site": {"solution energy, eV": {"against pure Co": {"r²SCAN": 3.6, "PBEsol": 3.86, "RPBE": 3.51, "optB86b-vdW": 3.61}, "Co-rich": {"r²SCAN": 3.6, "PBEsol": 3.86, "RPBE": 3.51, "optB86b-vdW": 3.61}, "Si-rich": {"r²SCAN": 2.37, "PBEsol": 2.13, "RPBE": 2.27, "optB86b-vdW": 2.27}}, "agreement": "r²SCAN, PBEsol, RPBE and optB86b-vdW put its value against pure Co from 3.51 to 3.86 eV, a spread of 10% of r²SCAN's value.", "in r²SCAN": {"guest's nearest atoms' distances, Å": {"Si": [2.56, 2.56, 2.56, 2.56, 2.56, 2.56, 2.56, 2.56]}, "guest's Bader charge, e": 1.52, "guest's Bader volume, Å³": 5.2, "guest's moment, μB": 0.0, "relaxation volume, Å³": 15.0, "those distances in the perfect crystal, Å": {"Si": [2.3, 2.3, 2.3, 2.3, 2.3, 2.3, 2.3, 2.3]}, "guest's distance from the site, Å": 0.0, "largest move of a host atom, Å": 0.26, "strain energy of the fixed cell, eV": 0.06, "atoms around the guest (x y z from it, Å)": "Si -1.48 1.48 1.48; Si 1.48 1.48 -1.48; Si -1.48 1.48 -1.48; Si -1.48 -1.48 1.48; Si 1.48 -1.48 1.48; Si 1.48 -1.48 -1.48; Si 1.48 1.48 1.48; Si -1.48 -1.48 -1.48"}}, "on the Si site": {"solution energy, eV": {"against pure Si": {"r²SCAN": 1.61, "PBEsol": 1.69, "RPBE": 1.36, "optB86b-vdW": 1.3}, "Co-rich": {"r²SCAN": 0.99, "PBEsol": 0.83, "RPBE": 0.74, "optB86b-vdW": 0.63}, "Si-rich": {"r²SCAN": 1.61, "PBEsol": 1.69, "RPBE": 1.36, "optB86b-vdW": 1.3}}, "agreement": "r²SCAN, PBEsol, RPBE and optB86b-vdW put its value against pure Si from 1.30 to 1.69 eV, a spread of 24% of r²SCAN's value.", "in r²SCAN": {"guest's nearest atoms' distances, Å": {"Co": [2.41, 2.41, 2.41, 2.41], "Si": [2.7, 2.7, 2.7, 2.7, 2.7, 2.7]}, "guest's Bader charge, e": 1.59, "guest's Bader volume, Å³": 5.0, "guest's moment, μB": 0.0, "relaxation volume, Å³": 6.7, "those distances in the perfect crystal, Å": {"Co": [2.3, 2.3, 2.3, 2.3], "Si": [2.66, 2.66, 2.66, 2.66, 2.66, 2.66]}, "guest's distance from the site, Å": 0.0, "largest move of a host atom, Å": 0.11, "strain energy of the fixed cell, eV": 0.01, "atoms around the guest (x y z from it, Å)": "Co -1.39 -1.39 -1.39; Co 1.39 1.39 -1.39; Co -1.39 1.39 1.39; Co 1.39 -1.39 1.39; Si 0.00 -2.70 0.00; Si 2.70 0.00 0.00; Si 0.00 0.00 -2.70; Si -2.70 0.00 0.00; Si 0.00 0.00 2.70; Si 0.00 2.70 0.00"}}, "added, as an interstitial": {"solution energy, eV": {"r²SCAN": 1.4, "PBEsol": 1.39, "RPBE": 1.41, "optB86b-vdW": 1.37}, "agreement": "r²SCAN, PBEsol, RPBE and optB86b-vdW put it from 1.37 to 1.41 eV, a spread of 3% of r²SCAN's value.", "in r²SCAN": {"form": "The guest lies off the sites, 2.3 Å from the nearest.", "guest's nearest atoms' distances, Å": {"Si": [2.47, 2.47, 2.48, 2.48, 2.48, 2.48, 2.48, 2.48], "Co": [2.62, 2.62, 2.62, 2.62, 2.62, 2.62]}, "guest's Bader charge, e": 1.63, "guest's Bader volume, Å³": 4.1, "guest's moment, μB": 0.0, "relaxation volume, Å³": 11.6, "atoms around the guest (x y z from it, Å)": "Si -1.43 -1.43 -1.43; Si 1.43 1.43 1.43; Si 1.43 -1.43 -1.43; Si 1.43 1.43 -1.43; Si -1.43 -1.43 1.43; Si -1.43 1.43 1.43; Si -1.43 1.43 -1.43; Si 1.43 -1.43 1.43; Co 2.62 0.00 0.00; Co -2.62 0.00 0.00; Co 0.00 0.00 2.62; Co 0.00 2.62 0.00; Co 0.00 -2.62 0.00; Co 0.00 0.00 -2.62", "strain energy of the fixed cell, eV": 0.03}}}, "compared": {"Co-rich": {"lowest of these sites": {"r²SCAN": "Si site", "PBEsol": "Si site", "RPBE": "Si site", "optB86b-vdW": "Si site"}, "each route's highest saddle over the guest on its lowest site, eV": {"as an interstitial": {"r²SCAN": 3.01, "PBEsol": 3.16, "RPBE": 3.03, "optB86b-vdW": 3.21}, "by Si vacancies": {"PBEsol": 3.17, "RPBE": 2.76, "optB86b-vdW": 2.97}}, "lowest of these routes": {"r²SCAN": "as an interstitial", "PBEsol": "as an interstitial", "RPBE": "by Si vacancies", "optB86b-vdW": "by Si vacancies"}}, "Si-rich": {"lowest of these sites": {"r²SCAN": "interstitial", "PBEsol": "interstitial", "RPBE": "Si site", "optB86b-vdW": "Si site"}, "each route's highest saddle over the guest on its lowest site, eV": {"as an interstitial": {"r²SCAN": 2.6, "PBEsol": 2.59, "RPBE": 2.41, "optB86b-vdW": 2.54}, "by Si vacancies": {"r²SCAN": 4.14, "PBEsol": 4.34, "RPBE": 3.38, "optB86b-vdW": 3.64}}, "lowest of these routes": {"r²SCAN": "as an interstitial", "PBEsol": "as an interstitial", "RPBE": "as an interstitial", "optB86b-vdW": "as an interstitial"}}}, "notes_on_the_results": {"doubts": ["The route by Si vacancies has doubts, which its own record lists."]}, "run_times": ["r²SCAN relaxation of the perfect supercell, in our DFT code (192 atoms): 121 s on 16 vCPUs (AMD EPYC).", "r²SCAN single points at the full cutoff, on the fine mesh with a search for lower electronic states, and on the coarse mesh, in our DFT code, 6 runs (192 to 193 atoms): 898 to 3,503 s each on 32 vCPUs (AMD EPYC, Intel Xeon).", "single points in PBEsol, RPBE, optB86b-vdW, in our DFT code, 4 runs (192 to 193 atoms): 211 to 965 s each on 8 vCPUs (AMD EPYC).", "relaxations of a reference crystal or molecule in each functional, in our DFT code, 8 runs (2 to 8 atoms): 6 to 29 s each on 8 vCPUs (AMD EPYC).", "a search for single sites' forms with the learned potential PET-OMat-S 1.0, which only proposes structures, 2 runs (192 atoms): 76 to 81 s each on 4 vCPUs (Intel Xeon).", "r²SCAN relaxations of one site, in our DFT code, 2 runs (192 atoms): 122 to 241 s each on 8 vCPUs (AMD EPYC, Intel Xeon).", "a search for forms and paths with the learned potential PET-OMat-S 1.0, which only proposes structures, 2 runs (193 atoms): 1,367 to 1,418 s each on 8 vCPUs (AMD EPYC, Intel Xeon).", "a stretch of the search for the lowest path, which is many r²SCAN relaxations and elastic bands, in our DFT code, 2 runs (193 atoms): 1,574 to 3,086 s each on 16 vCPUs (Intel Xeon)."]}